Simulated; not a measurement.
{"formula": "Li6AmO6", "space_group": "R-3m", "property": "electric field gradients and quadrupole couplings", "method": {"name": "r²SCAN", "program": "dft", "known_error": "In our tests on 74 crystals, none a known magnet or with a U, 83 quadrupole couplings lay typically 10% from the measured ones, but small ones can be far off, and in four salts with nearly degenerate d orbitals Fe's Mössbauer splittings were mostly 1.6 to 3 times too large."}, "notes": ["The gradients are for atoms at rest. Vzz is the tensor's principal value of largest size. A coupling is the size of eQVzz/h, for the isotope's tabulated quadrupole moment Q (Stone, IAEA, INDC(NDS)-0833, 2021).", "Spin–orbit coupling is left out, which can move the gradients at and beside Am. In our tests it moved some heavy elements' by next to nothing, and Bi's in Bi₂Se₃ by over half.", "The remaining notes are on the crystal's structure and ground state.", "Nearly all the compounds of Am from which the hull is built are copies of like elements' compounds, so a missing competing phase is likelier than usual.", "A partly filled 5f shell has several states in r²SCAN, and a calculation can end in one that is up to 0.1 eV per atom above the lowest, with another gap and another ranking of the magnetic orders. In our tests against measurement, r²SCAN bound trivalent americium too weakly, by about 0.8 eV for each Am atom, and tetravalent by 0.4. So it can make americium divalent where it really isn't.", "r²SCAN puts the filled 5f levels of americium too high and the empty ones too low, so the real gap may be much wider than r²SCAN's, as it was by 1.5 to 2 eV in our tests of three dioxides.", "r²SCAN can choose the wrong magnetic order, or give one to a crystal that really has none."], "caution": "The crystal's structure or ground state is in some doubt; see the notes after the results.", "structure": {"cell": {"a": 8.312, "c": 7.327}, "sites": [["Li", "18f", 0.3528, 0, 0], ["Am", "3a", 0, 0, 0], ["O", "18h", 0.1234, 0.8766, 0.1465]], "relaxed_in": "r²SCAN", "starting_structure": "a guess, made by putting other elements into another crystal's structure, with its cell estimated from like compounds, by learned potentials and a fit to DFT's volumes"}, "values": {"sites": {"Li": {"Vzz_1e21_V_per_m2": 0.145, "asymmetry": 0.29, "isotope": "7Li", "quadrupole_coupling_size_MHz": 0.141, "highest_NQR_line_MHz": 0.071}, "Am": {"Vzz_1e21_V_per_m2": null}, "O": {"Vzz_1e21_V_per_m2": 5.36, "asymmetry": 0.32, "isotope": "17O", "quadrupole_coupling_size_MHz": 3.32, "highest_NQR_line_MHz": 0.976}}}, "ground_state": {"method": "r²SCAN", "program": "dft", "energy_above_hull_meV_per_atom": 4, "magnetic_order": "antiferromagnetic", "kind_of_order_is_decided_in_this_method": false}, "notes_on_the_results": {"notes": ["In 10²¹ V/m², Vzz comes out as +47.0 (asymmetry 0.42) at Am. That isn't given as a value, since the f shell may be partly filled, and this calculation can't be relied on for which of its orbitals are filled.", "The gradients are those of the magnetic state, whose order, uneven filling of the orbitals or slight distortion can give a site a gradient or an asymmetry that the structure's symmetry forbids. Where it makes a site's atoms differ, the largest is given. Vzz runs from +4.56 to +5.36 at O. An NQR line leaves out the hyperfine field of that order, which would split it.", "The remaining notes are on the crystal's structure and ground state.", "The ground state's moments on americium are the spins alone, without the orbital moments that spin–orbit coupling brings. The real moments on americium, and their order, may be quite different, or they may vanish.", "The magnetic order is undecided, since the lowest states are too close to rank with confidence.", "A distortion to a lower symmetry strains the crystal by up to 0.4% and shifts atoms by up to 0.01 Å, which is averaged out in the structure that is given."]}, "run_times": {"this_property": ["r²SCAN single point with electric field gradients (26 atoms, 147 k-points, spin-polarised): 33 s on 16 vCPUs (Intel Xeon)."]}}